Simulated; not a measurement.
{"formula": "CaCu2S2", "space_group": "P-3m1", "property": "point defect", "of": {"defect": "Cu vacancy"}, "method": {"name": "r²SCAN supercell at one k-point, searched from several starting structures in PBEsol, corrected for its size, and set against HSE06's band edges", "program": "VASP 6.6.1, with our DFT code for the band edges and the permittivity, and pydefect 0.10.1 for the correction", "known_error": "This sort of defect wasn't checked systematically, but donors' levels deeper than 0.1 eV were 0.4 eV from measured ones on average, and anion vacancies' 0.6 eV; formation energies were 0.5 eV off for Schottky and Frenkel pairs, nearly all in halides, and a like calculation of neutral oxygen vacancies was 0.8 eV off."}, "notes": ["Charges from +1 to −1 were calculated, in a supercell of 60 atoms whose images lie 10.1 Å apart. There, at one mean-value k-point, away from Γ, VASP relaxed seven defect structures with PBEsol, and then, with r²SCAN, the best at each charge that the defect held. A relaxation stops, often at its first step in the second functional, once it is predicted to gain under 4 meV more in the first or 8 meV in the second, and that gain is counted. One that runs out of steps may have up to 50 meV left. The size correction (after Kumagai and Oba) uses a static permittivity of 12.3 to 13.0 by axis.", "The remaining notes are on the crystal's structure and ground state.", "r²SCAN puts Cu's and Ag's filled d levels too high, so such a compound's gap is typically 0.6 to 1.1 eV too narrow, and can close."], "caution": "Some of these results are doubtful; see the notes after them.", "values": {"host_band_gap_eV": 2.42, "stable_charges": [0, -1], "transition_levels": [{"charges": "0/-1", "above_valence_band_eV": 0.07, "below_conduction_band_eV": 2.35, "kind": "shallow acceptor"}], "formation_energy_with_fermi_level_at_valence_band_top_eV": {"0": 0.8, "-1": 0.87}, "formation_energy_with_fermi_level_in_mid_gap_eV": -0.34, "growth_for_these_energies": {"favours_the_defect": "most", "chemical_potentials_from_elements_at_0_K_eV": {"Cu": 0.0}, "in_equilibrium_with": ["the phases into which the crystal would decompose, in its place", "elemental Cu"]}}, "structure": {"cell": {"a": 3.894, "c": 6.506}, "sites": [["Ca", "1a", 0, 0, 0], ["Cu", "2d", "1/3", "2/3", 0.3744], ["S", "2d", "1/3", "2/3", 0.7412]], "relaxed_in": "r²SCAN", "starting_structure": "a measured one from the Crystallography Open Database"}, "ground_state": {"method": "r²SCAN", "program": "our DFT code", "energy_above_hull_meV_per_atom": 17, "magnetic_order": "none"}, "notes_on_the_results": {"notes": ["Aligned by the mean electrostatic potential, HSE06's valence-band top lies 0.69 eV below r²SCAN's, and its conduction-band bottom 0.10 eV above r²SCAN's, whose gap is 1.63 eV with the supercell's settings. Unless it is said below, a deep level stays put while those edges move, so its depth changes by that edge's shift.", "The level (0/−1) is shallow: no deeper state of its hole was found by a search that began in PBEsol, and a hydrogen-like model with a calculated band mass of 0.75 free-electron masses binds it by roughly 0.065 eV.", "At a charge of −1, its 4 nearest S (at first 2.37 Å away) move about 0.05 Å outwards, and its 3 nearest Cu (at first 2.78 Å away) move about 0.1 Å inwards.", "These energies put the crystal 17 meV per atom above its competing phases of other formulas, which is within the functional's error, so it is taken as level with them, which narrows the chemical potentials' range or fixes them.", "With the Fermi level less than 1.55 eV below the conduction-band bottom its energy is below zero, so it would form until it had pushed the Fermi level back.", "HSE06 often makes so wide a gap too narrow, by a few tenths of an eV or, in the widest, by over 2 eV, so levels may lie further from one edge or both than is given, and one just inside the true gap may be missed. The edges' error also passes into the formation energies of charged states, and of those with a shallow or localised carrier.", "The remaining notes are on the crystal's structure and ground state.", "Only estimates put some other structures of this formula higher, so one may still be lower. They rest partly on a stored DFT result in our DFT code's r²SCAN+rVV10, shifted by a fit to the scale of our DFT code's r²SCAN, and partly on a structure that a learned potential relaxed, and DFT didn't."]}, "run_times": {"this_property": ["Our DFT code, r²SCAN single point (5 atoms, 144 k-points): 5 s on 4 vCPUs (AMD EPYC).", "Our DFT code, HSE06 single point with band energies (5 atoms, 144 k-points, bands at 2 k-points): 21 s on 16 vCPUs (AMD EPYC).", "Our DFT code, r²SCAN single point with band energies (5 atoms, 243 k-points, bands at 4 k-points): 5 s on 4 vCPUs (AMD EPYC).", "Our DFT code, r²SCAN DFPT Γ-point phonons, permittivity and Born charges with their ground state (5 atoms, 196 k-points, further k-points of its own for the field's response): 46 s on 4 vCPUs (AMD EPYC).", "pydefect, finite-size charge corrections, 6 runs: 2 to 3 s each on 4 vCPUs (AMD EPYC), summing to 15 s.", "Its runs, timed or not, include those on the perfect crystal, and any on an element, but not those behind its hull of competing phases."]}}